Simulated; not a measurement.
{"formula": "CaNiVO(PO4)2", "space_group": "Pnma", "property": "effective masses", "method": {"name": "r²SCAN+U without spin–orbit coupling or phonons, as the bare bands' conductivity masses, averaged over each edge's carriers at 300 K", "program": "The DFT code and BoltzTraP2 26.3.1"}, "notes": ["A carrier's mass is the harmonic mean over directions.", "The distance to the next band is the least at one k-point, among the states within 0.1 eV of the edge.", "The moments are held in their order, which a real crystal may have lost at 300 K. Another order, even of nearly the same energy, can halve or double a heavy mass.", "Values are capped at 50 mₑ. A heavier mass is only rough, and the interpolation's noise can make it far too light.", "These masses can depend strongly on the U, and with the same U two codes differed by a quarter in one of our tests. Real carriers in such a crystal may hop as small polarons, which are left out.", "The remaining notes are on the crystal's structure and ground state.", "In our tests on oxides, the gap in r²SCAN with a U missed measured ones by 0.5 eV on average, and was about as often too wide as too narrow.", "r²SCAN+U can choose the wrong magnetic order, or give one to a crystal that really has none."], "caution": "Some of these results are doubtful; see the notes after them.", "structure": {"cell": {"a": 14.109, "b": 6.402, "c": 7.348}, "sites": [["Ca", "4c", 0.219, 0.25, 0.1212], ["Ni", "4a", 0, 0, 0], ["V", "4c", 0.1179, 0.25, 0.656], ["P", "4c", 0.3095, 0.25, 0.6173], ["P", "4c", 0.4366, 0.25, 0.1465], ["O", "4c", 0.0132, 0.25, 0.4969], ["O", "4c", 0.0631, 0.25, 0.8581], ["O", "4c", 0.2322, 0.25, 0.4655], ["O", "4c", 0.2461, 0.25, 0.7906], ["O", "4c", 0.4835, 0.25, 0.3342], ["O", "8d", 0.1302, 0.5519, 0.1115], ["O", "8d", 0.1308, 0.5608, 0.6299]], "relaxed_in": "r²SCAN+U (U = 2.4 eV on Ni and 1 eV on V)", "starting_structure": "a measured one from the Crystallography Open Database"}, "values": {"electron_mass_mₑ": 12, "electron_masses_by_direction_mₑ": {"along b": 4.0, "along a": "over 50", "along c": "over 50"}, "electron_density_of_states_mass_mₑ": 12, "effective_density_of_conduction_states_at_300_K_per_cm3": 1.1e+21, "distance_to_the_next_conduction_band_of_its_spin_eV": 0.0, "hole_mass_mₑ": 30, "hole_masses_by_direction_mₑ": {"along b": 11, "along a": "over 50", "along c": "over 50"}, "hole_density_of_states_mass_mₑ": 13, "effective_density_of_valence_states_at_300_K_per_cm3": 1.1e+21, "distance_to_the_next_valence_band_of_its_spin_eV": 0.0}, "ground_state": {"method": "r²SCAN+U", "program": "dft", "energy_above_hull_meV_per_atom": 0, "magnetic_order": "antiferromagnetic"}, "notes_on_the_results": {"notes": ["Electrons: 4.01 mₑ along b, 120 along a and 3100 along c, with a harmonic mean of 11.6. Their density-of-states mass, with all bands and valleys, is 12.4 mₑ. At the edge's own wavevector, the next band of its spin lies 0.02 eV higher. Among the states within 0.1 eV of the edge, that vertical distance falls to zero.", "Holes: 11.2 mₑ along b, 95 along a and 2800 along c, with a harmonic mean of 29.9. Their density-of-states mass, with all bands and valleys, is 12.8 mₑ. At the edge's own wavevector, the next band of its spin lies 0.01 eV lower. Among the states within 0.1 eV of the edge, that vertical distance falls to zero.", "The gap of these bands, 1.85 eV, is well under HSE06's, 3.50, but HSE06 can overstate the gaps of such compounds, so either may be the nearer.", "The magnetic cell is twice as large as the crystal's primitive cell. That folds the bands, so the next band can be the same one, brought from another wavevector."], "on_the_method": {"known_error": "We have no test on magnets or on bands as narrow as its electrons' and holes', whose masses depend strongly on the functional and the U, and whose real carriers often hop as small polarons."}}, "run_times": {"this_property": ["r²SCAN+U single point with band energies, 9 runs (112 atoms, 32 k-points, spin-polarised): from 3.7 min (bands at 15 k-points) to 16 min (bands at 108 k-points) on 16 vCPUs (AMD EPYC), summing to 2.0 h.", "BoltzTraP2, band interpolation and Boltzmann transport (112 atoms, 24 bands, 143 irreducible k-points): 3 s on 4 vCPUs (AMD EPYC).", "Together these used 31 vCPU-hours."]}}